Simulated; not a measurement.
{"formula": "Mg4Ga2N", "space_group": "I4_1/amd", "property": "optical response and colour of a metal", "method": {"name": "r²SCAN", "program": "dft", "known_error": "In our tests on 21 metals, its reflectance near 633 nm missed the measured one by 4 percentage points in the median, but by 19 to 28 in copper, TiN and AuAl₂, and in an earlier test by 38 in VN."}, "notes": ["The spectrum is that of independent particles, without local fields or spin–orbit coupling. The free electrons' damping isn't calculated, but taken as 0.1 eV. The transitions between bands are smeared by 0.1 eV, and their lifetimes, which would smooth peaks and dips, are left out.", "A reflectance is a flat surface's at normal incidence, and the colour is that of its mirror reflection in daylight. They and ε are means over polarisations. The film is free-standing and has that mean ε, and the sunlight is AM1.5G. The sphere is far smaller than the wavelength, and a value for a range is a mean over photon energy.", "The lowest plasmon is taken as the first energy at which ε₁ rises through zero with an ε₂ under 2, or under 5 if that zero is sharp. The strongest peak of energy loss can lie far higher. Over 8 eV ε₁ often grazes zero, so the plasmon can be many eV wide, and another zero could have counted. Its energy hasn't been tested against measurement."], "structure": {"origin_choice": 2, "cell": {"a": 4.225, "c": 25.279}, "sites": [["Mg", "8e", 0, 0.25, 0.1222], ["Mg", "8e", 0, 0.25, 0.7916], ["Ga", "8e", 0, 0.25, 0.2839], ["N", "4a", 0, 0.75, 0.125]], "relaxed_in": "r²SCAN", "starting_structure": "a calculated one, made by putting other elements into a structure from the Materials Project or the Crystallography Open Database and relaxing it with the learned potential PET-OMat"}, "values": {"unscreened_plasma_energy_of_free_electrons_eV": 3.84, "least_unscreened_plasma_energy_over_polarisations_eV": 2.05, "polarisation_of_plasmon_and_onset": "across c", "lowest_plasmon_eV": 13.36, "interband_onset_eV": null, "reflectance_percent": {"450 nm": 60, "550 nm": 57, "633 nm": 54, "650 nm": 54}, "permittivity_at_633_nm": {"ε1": 9.6, "ε2": 26}, "interband_ε2": {"0.5 eV": 7.7, "0.75 eV": 12, "1 eV": 15, "1.25 eV": 19, "1.5 eV": 25, "2 eV": 26, "3 eV": 17, "5 eV": 5.9}, "colour_CIELAB": {"L*": 80, "a*": -2, "b*": -3, "C*": 3}, "sunlight_absorbed_by_an_opaque_piece_percent": 45, "daylight_through_a_10_nm_film_percent": 15, "width_of_hyperbolic_range_eV": 0.2, "absorption_of_a_small_sphere_in_water_um2_per_um3": {"400 to 700 nm": 10, "700 to 1350 nm": 4.1}, "mean_interband_ε2_from_800_to_2500_nm": 16}, "ground_state": {"method": "r²SCAN", "program": "dft", "energy_above_hull_meV_per_atom": 0, "magnetic_order": "none"}, "notes_on_the_results": {"notes": ["The free electrons' plasma energy is 3.84 eV (4.5 across c and 2.1 along c). The plasmon is given for light polarised across c, where the crystal conducts best. That polarisation's ε₁ first rises through zero at 0.85 eV, but with an ε₂ of 16 that is too damped to count as a plasmon. The lowest zero that is sharp, or has little loss, is the plasmon at 13.36 eV.", "Up to 8 eV, the mean ε₂ of the transitions between bands has a local peak of 28 at 2.2 eV. For light polarised across c, the ε₂ of the transitions between bands is already over 1 at 0.3 eV, the lowest energy that is looked at, so no onset is given. A clear window, in which it stays under 1 just above the plasmon, is looked for only where the plasmon lies under 5 eV.", "The absorption of a small sphere of it in water has no strong, clear peak between 0.5 and 5 eV, but rises to 75 μm² per μm³ by 5 eV. The sphere's plasmon needs ε₁ near −3.5 and a small ε₂.", "From 0.44 eV to 0.64 eV the crystal is hyperbolic: ε₁ is negative for one polarisation and positive for another, and in both larger in size than ε₂. The loss matters least at 0.53 eV, where ε is −40 + 22i across c and 18 + 10i along c. Its lower end is set by the positive ε₁, and just beyond it ε is 10 + 11i along c. Its upper end is set by the negative ε₁, and just beyond it ε is −18 + 18i across c."]}, "run_times": {"this_property": ["r²SCAN single point with independent-particle optics (14 atoms, 256 k-points, 68 empty bands): 17 min on 4 vCPUs (AMD EPYC)."]}}